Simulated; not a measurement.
{"formula": "Na3ThF7", "space_group": "Cm", "property": "band gap", "method": {"name": "HSE06, without phonons or spin–orbit coupling, but for the values that name the coupling", "program": "dft"}, "notes": ["HSE06's band edges were sought on its k-mesh, at points where the ground state's bands lie at or near their edges, and where its own levels pointed to a narrower gap. So a place that symmetry doesn't fix is usually taken from those bands, and is only rough.", "The change that spin–orbit coupling makes to the gap is from HSE06 made self-consistent with it.", "Coordinates of k are in the reciprocal axes of the conventional cell."], "structure": {"cell": {"a": 7.803, "b": 8.113, "c": 6.615, "beta": 125.07}, "sites": [["Na", "2a", 0, 0, 0], ["Na", "4b", 0.0295, 0.2731, 0.59], ["Th", "2a", 0.4825, 0, 0.0534], ["F", "2a", 0.1254, 0, 0.7636], ["F", "2a", 0.3569, 0, 0.2942], ["F", "2a", 0.669, 0, 0.8839], ["F", "4b", 0.1836, 0.3083, 0.3421], ["F", "4b", 0.3986, 0.2427, 0.8402]], "relaxed_in": "r²SCAN", "starting_structure": "a calculated one from the Alexandria database"}, "values": {"band_gap_eV": 8.05, "gap_type": "indirect", "valence_top_at": "near k = (1, 0.21, −0.5)", "conduction_bottom_at": "Γ", "least_direct_gap_eV": 8.13, "least_direct_gap_at": "Γ", "band_gap_with_spin_orbit_eV": 7.75, "least_direct_gap_with_spin_orbit_eV": 7.9}, "ground_state": {"method": "r²SCAN", "program": "dft", "energy_above_hull_meV_per_atom": 59, "band_gap_eV": 6.69, "band_gap_with_spin_orbit_eV": 6.43, "magnetic_order": "none"}, "notes_on_the_results": {"notes": ["The remaining notes are on the crystal's structure and ground state.", "Another structure of this formula, one built by analogy with a form of Na₃CeF₇, in space group Cm too, with much the same sites, lies 6 meV per atom below the crystal."], "on_the_method": {"known_error": "In our tests on 19 halides to which it gave over 6 eV, HSE06 was 2 eV narrower than the measured gap on average."}}, "run_times": {"this_property": ["HSE06 single point with band energies, 2 runs (11 atoms): 11 s (3×3×3 k-mesh, bands at 2 k-points) and 14 s (32 k-points, bands at 3 k-points) on 16 vCPUs (Intel Xeon).", "HSE06+SOC single point with band energies (11 atoms, 3×3×3 k-mesh, bands at 2 k-points): 86 s on 16 vCPUs (Intel Xeon).", "Together these used 30 vCPU-minutes."]}}